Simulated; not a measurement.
{"formula": "Sr2(CN2)Cl2", "space_group": "C2/m", "property": "point defect", "of": {"defect": "N on Cl's site"}, "method": {"name": "DD-RSH-CAM supercell at one k-point, with the atoms held where r²SCAN left them after a search in PBEsol, and corrected for its size", "program": "VASP 6.6.1, with our DFT code for the band gap and the permittivities, and pydefect 0.10.1 for the correction"}, "notes": ["Charges from +2 to −2 were calculated, in a supercell of 56 atoms whose images lie 11.2 Å apart. There, at one mean-value k-point, away from Γ, VASP relaxed 21 defect structures with PBEsol, and then, with r²SCAN, the best at each charge that the defect held. A relaxation stops, often at its first step in the second functional, once it is predicted to gain under 4 meV more in the first or 8 meV in the second, and that gain is counted. One that runs out of steps may have up to 50 meV left. The size correction (after Kumagai and Oba) uses a static permittivity of 6.3 to 7.9 by axis.", "The remaining notes are on the crystal's structure and ground state.", "The gap in r²SCAN is typically 20 to 30% too narrow, by our tests."], "caution": "Some of these results are doubtful; see the notes after them.", "structure": {"cell": {"a": 9.655, "b": 4.267, "c": 7.275, "beta": 97.98}, "sites": [["Sr", "4i", 0.3179, 0, 0.2284], ["C", "2a", 0, 0, 0], ["N", "4i", 0.1151, 0, 0.946], ["Cl", "4i", 0.37, 0, 0.6488]], "relaxed_in": "r²SCAN", "starting_structure": "a measured one from the Crystallography Open Database"}, "values": {"host_band_gap_eV": 7.12, "stable_charges": [2, 1, 0, -1, -2], "transition_levels": [{"charges": "+2/+1", "above_valence_band_eV": 0.98, "below_conduction_band_eV": 6.14}, {"charges": "+1/0", "above_valence_band_eV": 2.03, "below_conduction_band_eV": 5.09}, {"charges": "0/-1", "above_valence_band_eV": 4.19, "below_conduction_band_eV": 2.93}, {"charges": "-1/-2", "above_valence_band_eV": 4.98, "below_conduction_band_eV": 2.15}]}, "ground_state": {"method": "r²SCAN", "program": "our DFT code", "energy_above_hull_meV_per_atom": 0, "magnetic_order": "none"}, "notes_on_the_results": {"notes": ["VASP then ran DD-RSH-CAM on five of the defect's structures and on the perfect cell, with the atoms held. Those are the states that were stable in r²SCAN or might become so, and the hybrid hasn't tested any other charge. The valence-band top is the perfect cell's highest level, moved by r²SCAN's step from its k-point to the true top, and the gap of 7.1 eV is DD-RSH-CAM's by our DFT code. DD-RSH-CAM's share of exact exchange falls from 100% at short range to 34% at long range, which is the inverse of the crystal's electronic permittivity, and is half way between at 0.4 Å.", "As the Fermi level rises through the gap, the defect's charge goes from +2 to +1, then 0, then −1, then −2. (+2/+1) lies 0.98 eV above the valence-band top and 6.14 eV below the conduction-band bottom. (+1/0) lies 2.03 eV above the valence-band top and 5.09 eV below the conduction-band bottom. (0/−1) lies 4.19 eV above the valence-band top and 2.93 eV below the conduction-band bottom. (−1/−2) lies 4.98 eV above the valence-band top and 2.15 eV below the conduction-band bottom.", "Counting from the valence-band top, the study from r²SCAN's energies, in HSE06's gap of 5.5 eV, has (+2/+1) at 0.26 eV; (+1/0) at 0.99 eV; (0/−1) at 2.53 eV; (−1/−2) at 3.53 eV. That puts (+2/+1) 5.20 eV, (+1/0) 4.47 eV, (0/−1) 2.94 eV and (−1/−2) 1.93 eV below HSE06's conduction-band bottom. Not all of that study's levels are settled.", "At a charge of −2, it has 4 Sr at 2.45 to 2.48 Å, 5 N at 3.47 to 3.85 Å, 1 C at 3.62 Å and 3 Cl at 3.66 Å, where Cl had 4 Sr at 3.02 Å, 2 C at 3.43 Å, 5 N at 3.49 to 3.66 Å and 3 Cl at 3.53 to 3.64 Å (of which 1 C is now 3.63 Å away), and one Sr atom has moved 0.8 Å towards the defect's site. At a charge of −1, with one unpaired electron and 94% of the atoms' spin on one N, it has 4 Sr at 2.58 to 2.72 Å, 5 N at 3.47 to 3.81 Å, 2 C at 3.53 to 3.58 Å and 3 Cl at 3.59 to 3.66 Å, where Cl had 4 Sr at 3.02 Å, 2 C at 3.43 Å, 5 N at 3.49 to 3.66 Å and 3 Cl at 3.53 to 3.64 Å. At a charge of 0, with two unpaired electrons and 96% of the atoms' spin on one N, it has 3 Sr at 2.73 to 2.79 Å, 3 Cl at 3.31 to 3.66 Å and 3 N at 3.46 to 3.79 Å, where Cl had 4 Sr at 3.02 Å, 2 C at 3.43 Å, 5 N at 3.49 to 3.66 Å and 3 Cl at 3.53 to 3.64 Å (of which 1 Sr is now 3.50 Å away, 2 C are now 3.69 Å away and 2 N are now 3.99 Å away), and lies 0.5 Å off the site. At a charge of +1, with one unpaired electron and 93% of the atoms' spin on one N, it has 2 Cl at 1.72 to 3.37 Å and 2 Sr at 2.61 Å, where Cl had 4 Sr at 3.02 Å, 2 C at 3.43 Å, 5 N at 3.49 to 3.66 Å and 3 Cl at 3.53 to 3.64 Å (of which 2 Sr are now 4.00 to 4.85 Å away, 2 C are now 4.25 to 5.22 Å away, 5 N are now 3.86 to 5.57 Å away and 1 Cl is now 4.14 Å away), and lies 2.0 Å off the site. At a charge of +2, with two unpaired electrons and 81% of the atoms' spin on one N, it has 2 Cl at 1.61 to 3.38 Å and 2 Sr at 2.77 Å, where Cl had 4 Sr at 3.02 Å, 2 C at 3.43 Å, 5 N at 3.49 to 3.66 Å and 3 Cl at 3.53 to 3.64 Å (of which 2 Sr are now 4.38 to 5.34 Å away, 2 C are now 4.56 to 5.68 Å away, 5 N are now 4.07 to 6.07 Å away and 1 Cl is now 4.44 Å away), and lies 2.5 Å off the site.", "At a charge of +2, DD-RSH-CAM leaves a force of 1.5 eV/Å, net of any in the perfect cell, on an atom, so that state might gain up to some tenths of an eV by relaxing.", "Each charge's spin was chosen at a k-point that splits degenerate levels, and in PBEsol unless another came close there, so a higher one may be the true one. At a charge of +1 and +2 it has moved so far that it is really an interstitial beside a vacancy. Only the nearest neighbours are listed, so longer bonds may be left out.", "In the study in r²SCAN, the last hole at a charge of +2 is bound hardly more deeply, if at all, than one that traps itself in the perfect crystal, which gains 0.67 eV with its self-interaction avoided. So it may belong or pass to the host, and that charge may not be stable."], "on_the_method": {"known_error": "This sort of defect wasn't checked systematically, but donors' levels deeper than 0.1 eV were 0.4 eV from measured ones on average, and anion vacancies' 0.2 eV."}}, "run_times": {"this_property": ["Our DFT code, r²SCAN DFPT permittivity and Born charges with their ground state (7 atoms, 72 k-points, further k-points of its own for the field's response): 8 s on 16 vCPUs (AMD EPYC).", "Our DFT code, RPA@r²SCAN dielectric matrix at one q-point with its ground state (7 atoms, 4 k-points, 1,332 empty bands, 150 eV screening cutoff): 9 s on 16 vCPUs (AMD EPYC).", "Our DFT code, DD-RSH-CAM single point (7 atoms, 36 k-points): 11 s on 16 vCPUs (AMD EPYC).", "Our DFT code, DD-RSH-CAM's screened stand-in single point with band energies (7 atoms, 36 k-points, bands at 3 k-points): 27 s on 16 vCPUs (Intel Xeon).", "Our DFT code, r²SCAN single point (7 atoms, 72 k-points): 5 s on 4 vCPUs (AMD EPYC).", "Our DFT code, HSE06 single point with band energies (7 atoms, 36 k-points, bands at 3 k-points): 30 s on 16 vCPUs (Intel Xeon).", "Our DFT code, r²SCAN single point with band energies (7 atoms, 162 k-points, bands at 4 k-points): 5 s on 4 vCPUs (AMD EPYC).", "Our DFT code, r²SCAN DFPT Γ-point phonons, permittivity and Born charges with their ground state (7 atoms, 72 k-points, further k-points of its own for the field's response): 8 s on 16 vCPUs (AMD EPYC).", "pydefect, finite-size charge corrections, 23 runs: 1 to 5 s each on 4 vCPUs, summing to 56 s.", "Its runs, timed or not, include those on the perfect crystal, and the semilocal search for the defect's structures."]}}